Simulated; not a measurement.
{"formula": "Sc11Ga4Al9", "space_group": "Cmmm", "property": "orbital make-up of the electronic states", "method": {"name": "r²SCAN, with Löwdin's projections of the states", "program": "our DFT code", "known_error": "In our tests on 61 crystals, our DFT code and VASP agreed within 0.05 eV on a centre and 1 point on a share nine times in ten, but another choice of orbitals often changes a share by 10 to 60% of itself, and typically moves a centre by 0.1 eV, or by 0.3 for an early metal's d and 0.7 for a metal's p."}, "notes": ["Our DFT code projects the states on free atoms' orbitals, made orthogonal by Löwdin's method, and our own script averages over energy, so counts and shares are approximate.", "A shell's centre is the mean energy of the middle 80% of its filled states, over all its element's atoms, and its marks are the means around their 10% and 90% points. Its count includes its share of the bonds, so a formally empty shell has one too.", "Energies are from the Fermi level, and states are counted down to −17 eV. A shell may have gaps between its marks, so its centre is a mean and needn't be a level. Weight in a distant band can pull a mark far out, and the centre too.", "Densities of states are of both spins, and are converged to about 5%, except beside narrow peaks and in dips. Those at the Fermi level are averaged over about 0.1 eV, so beside a steep edge they take in its tail.", "The rest of the states lies in shells that aren't named, such as most elements' outer s, or in no orbital, as between the atoms. Most metals' empty p shells aren't projected on, so their neighbours' counts and shares take in part of that weight.", "The d shell of Sc is wide enough to take in part of the neighbours' states, so its weight in the filled states and at the Fermi level can be too high."], "caution": "The crystal's structure or ground state is in some doubt; see the notes after the results.", "values": {"filled_shells": {"Sc 3d": {"electrons_per_atom": 2.0, "centre_eV": -1.82, "lower_mark_eV": -5.1, "upper_mark_eV": -0.3}, "Ga 4s": {"electrons_per_atom": 1.1, "centre_eV": -7.03, "lower_mark_eV": -8.9, "upper_mark_eV": -3.4}, "Ga 4p": {"electrons_per_atom": 2.4, "centre_eV": -2.94, "lower_mark_eV": -6.5, "upper_mark_eV": -0.8}, "Al 3p": {"electrons_per_atom": 2.3, "centre_eV": -2.82, "lower_mark_eV": -6.3, "upper_mark_eV": -1.0}}, "states_at_the_fermi_level_per_eV_per_atom": 0.36, "mean_states_per_eV_per_atom_in_ranges_from_the_fermi_level": {"−1.5 to 0 eV": 0.48, "−0.3 to 0 eV": 0.39, "0 to 0.3 eV": 0.51, "0 to 1.5 eV": 0.84}, "shares_at_the_fermi_level_percent": {"Sc 3d": 73, "Al 3p": 11, "Ga 4p": 7, "the rest": 9}, "states_at_the_fermi_level_per_eV_per_atom_of_its_element": {"Sc 3d": 0.58, "Ga 4s": 0.008, "Ga 4p": 0.15, "Al 3p": 0.11}}, "structure": {"cell": {"a": 13.342, "b": 20.422, "c": 3.333}, "sites": [["Sc", "2a", 0, 0, 0], ["Sc", "4g", 0.2969, 0, 0], ["Sc", "4i", 0, 0.1632, 0], ["Sc", "4i", 0, 0.3706, 0], ["Sc", "8p", 0.2282, 0.1783, 0], ["Ga", "8q", 0.1579, 0.3984, 0.5], ["Al", "2c", 0.5, 0, 0.5], ["Al", "8q", 0.1036, 0.2682, 0.5], ["Al", "8q", 0.1412, 0.0736, 0.5]], "relaxed_in": "r²SCAN", "starting_structure": "a calculated one from the Alexandria database"}, "ground_state": {"method": "r²SCAN", "program": "our DFT code", "energy_above_hull_meV_per_atom": 57, "magnetic_order": "antiferromagnetic"}, "notes_on_the_results": {"notes": ["Within 1.5 eV of the Fermi level the density of states, per eV and atom and averaged over about 0.1 eV, is highest (1.17) at +0.80 eV. Within 1.5 eV of the Fermi level it is lowest (0.36) at the Fermi level.", "The remaining notes are on the crystal's structure and ground state.", "DFT often gives a metal weak moments that the real one lacks, so this one's may not be real."]}, "run_times": {"this_property": ["Our DFT code, r²SCAN single point with density of states (24 atoms, 176 k-points, 720-point k-mesh for the density of states, spin-polarised): 6.5 min on 16 vCPUs (AMD EPYC)."]}}